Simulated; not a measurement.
{"material": "amorphous SiO₂/largely crystalline HfO₂ with an oxide layer of 75% Tm and 25% In", "family": "dipole layers between amorphous silica and largely crystalline hafnia", "design": {"dopant": "Tm", "codopant": "In", "share": 25}, "added_cations_1e14_per_cm2": {"In": 1.81, "Tm": 5.44}, "method": "Learned potentials made this structure. NEP89 quenched the two films, and PET-MAD relaxed them, and then, with every mass set to 25 u, melted the middle of the stack at 5000 K, held it at 3200 K for 4.5 ps, cooled it to 1400 K in 9 ps and then to 100 K, and relaxed it. r²SCAN in our DFT code at 500 eV (PAW, Γ point, dipole correction) then relaxed it for up to 12 steps, towards 0.12 eV/Å. Atoms tagged 0 stayed where the potentials put them, and those tagged 2 moved as one body. The undoped stacks' and crystalline oxides' values were calculated beforehand in our DFT code, with the same PAW files. A threshold shift is the vacuum step of a blank, which is the same stack with a layer of HfO₂, less this stack's. The learned potential is poor for open 4f shells, so it melted Lu in place of Tm, and only the DFT relaxation tells the two apart. There Tm is trivalent, with its 4f electrons held in the core, so their levels are left out of the gap.", "check_against_measurements": "This method missed its check: for six elements, differences between mean shifts were 0.32 V off, where 0.25 was allowed and predicting no change gives 0.44. That supports a large change's direction, and not its size. The other quantities are unchecked. No measured shift was compared for In. No measured shift was compared for Tm.", "limits": "There is no silicon channel, gate metal or fixed charge, and the layer was put at the interface by hand. The potentials have no explicit long-range electrostatics. PET-MAD's energies favour large dipoles more than r²SCAN's do, so it probably exaggerates differences between layers. The slab's free faces can set its gap. The melt's height is fixed by an assumed volume for each oxide, which the added thickness mostly repeats.", "note": "This is one small glass. Its step scatters from glass to glass by 0.6 to 1.2 V, depending on the layer, so only the mean of many is a prediction. A state's shares are as our DFT code divides it among the atoms, and another division would give other shares.", "caution": "Some of these results are doubtful; see the notes after them.", "zero_of_the_shifts": "The blank only adds HfO₂ to HfO₂, which should shift nothing, yet its vacuum step lies 0.26 ± 0.05 V from that of the stack with no layer, for an unknown cause. So the zero of these shifts is unsure by about that much, and those from the blank were mostly more negative than the measured ones. This layer's mean shift is negative from the blank and positive from the stack with no layer, so the calculation doesn't show which way it moves a threshold.", "threshold_shift_of_all_cells_V": {"mean": -0.171, "standard_error": 0.075, "cells": 128, "mean_from_the_stack_with_no_layer": 0.094}, "r2SCAN": {"vacuum_step_hafnia_less_silica_eV": -0.659, "slab_gap_eV": 3.651, "highest_filled_state_shares": {"O": 0.95, "Si": 0.0, "Hf": 0.04, "In": 0.0, "Tm": 0.01}, "lowest_empty_state_shares": {"O": 0.56, "Si": 0.04, "Hf": 0.04, "In": 0.31, "Tm": 0.04}, "threshold_shift_V": -0.968, "largest_force_left_eV_per_angstrom": 0.102, "dopants": {"In": {"effective_coordination_number": 3.97, "oxygen_bond_angstrom": 2.081, "share_of_its_oxygens_on_Si": 0.38, "share_of_its_oxygens_on_Hf": 0.5}, "Tm": {"effective_coordination_number": 5.12, "oxygen_bond_angstrom": 2.212, "share_of_its_oxygens_on_Si": 0.3, "share_of_its_oxygens_on_Hf": 0.6}}, "Si_O_Si_bridges": 44, "oxygens_on_one_Si": 8, "O_O_bonds": 0}, "structure_from_the_learned_potentials": {"cell_angstrom": [10.5, 10.5, 29.0], "elements": "O O O Si O Si Si Si O O O O O O Si O Si Si O O O O O O Si O Si O O Si Si Si O Si O O O Si Si O O O O O O O O Si O O O Si O Si O O O O O O Si O Si O Si O Si O Si O Si O O O O O O O Hf O O O O O O Hf Hf Hf O Hf O Hf O O Hf O O O O O O O O O O Hf O O Hf O O O O Hf O Hf Hf O O O O Hf O Hf O O Hf O O O Hf Hf O O Hf Hf Hf Hf O Hf Hf O O Hf In Tm O Tm In Tm O O O Tm O O O O O Tm O Tm O O", "tags": "10100011111111100111100011000101010111110011101110101110000000100111000011211211212212221111122212121121122211221111222221211221111121222221222111111111111111111111", "positions_angstrom": [[6.508, 7.337, 11.441], [4.009, 0.845, 5.699], [1.597, 1.277, 11.923], [4.506, 9.771, 5.814], [3.148, 3.468, 6.167], [2.521, 4.906, 6.763], [2.721, 5.1, 9.658], [9.212, 2.911, 9.162], [5.578, 10.22, 12.115], [9.215, 5.096, 11.162], [9.656, 1.775, 12.664], [2.009, 8.444, 12.119], [1.107, 5.126, 9.979], [0.568, 6.391, 12.295], [6.021, 10.254, 13.66], [4.399, 2.02, 8.059], [7.486, 9.611, 6.006], [4.212, 2.417, 9.67], [1.712, 2.255, 14.969], [3.936, 1.012, 10.455], [9.944, 8.672, 12.925], [7.993, 0.663, 5.864], [10.472, 0.589, 6.249], [8.596, 8.468, 5.591], [5.607, 6.59, 12.638], [8.305, 8.048, 9.543], [9.773, 7.464, 6.147], [3.448, 8.718, 5.103], [9.188, 4.302, 8.277], [4.836, 10.189, 10.695], [3.411, 1.947, 6.762], [7.78, 4.444, 10.852], [0.634, 7.739, 5.258], [0.381, 2.247, 11.663], [2.069, 1.305, 7.42], [4.27, 7.528, 12.723], [0.651, 3.777, 12.302], [0.484, 7.978, 11.941], [0.297, 5.099, 11.389], [5.414, 3.043, 10.58], [2.666, 6.396, 6.055], [0.243, 10.16, 8.644], [0.168, 8.198, 10.367], [3.06, 3.533, 10.017], [10.482, 2.509, 10.104], [9.349, 5.873, 6.074], [5.99, 10.024, 9.598], [3.31, 7.752, 11.447], [3.885, 8.916, 10.493], [8.902, 1.745, 8.143], [6.353, 6.32, 14.015], [9.834, 4.478, 6.788], [3.165, 6.431, 10.491], [5.448, 3.725, 12.08], [7.963, 3.024, 10.136], [1.863, 9.152, 6.943], [10.144, 7.732, 7.724], [6.03, 9.548, 5.233], [9.42, 3.087, 5.983], [0.948, 4.583, 6.937], [9.185, 1.55, 6.542], [3.348, 5.159, 8.12], [6.946, 7.113, 9.877], [7.209, 9.273, 7.568], [2.166, 7.961, 5.829], [4.728, 2.909, 13.266], [9.877, 8.635, 9.044], [4.822, 0.679, 14.325], [1.078, 0.036, 7.305], [4.611, 9.432, 7.412], [5.838, 8.989, 8.366], [5.655, 7.423, 8.755], [8.679, 2.745, 17.947], [0.849, 4.24, 20.14], [1.711, 4.314, 23.845], [5.911, 2.789, 18.215], [0.075, 4.233, 16.005], [4.15, 0.805, 23.894], [1.305, 0.474, 16.367], [8.39, 4.611, 19.53], [1.746, 2.567, 21.888], [8.088, 7.913, 19.351], [1.71, 0.814, 23.841], [6.962, 7.808, 23.845], [0.406, 0.828, 20.25], [5.587, 4.308, 22.371], [0.339, 4.31, 22.369], [8.256, 6.057, 23.469], [0.052, 6.267, 18.198], [7.371, 2.662, 19.543], [5.268, 9.557, 18.601], [4.471, 4.419, 18.475], [7.736, 2.74, 15.413], [4.152, 4.307, 23.895], [5.587, 0.806, 22.372], [9.4, 0.81, 23.897], [2.571, 8.111, 18.803], [1.748, 9.558, 21.887], [9.899, 0.853, 15.44], [9.403, 4.309, 23.895], [0.473, 9.671, 17.773], [5.845, 6.009, 18.172], [9.719, 2.562, 22.079], [5.799, 0.775, 16.685], [1.233, 2.232, 17.699], [8.254, 9.556, 23.47], [9.724, 9.562, 22.081], [4.47, 2.556, 22.082], [6.915, 9.583, 19.792], [3.557, 2.819, 19.27], [6.997, 6.059, 21.886], [9.722, 6.059, 22.076], [3.182, 0.511, 17.146], [9.334, 4.695, 17.616], [5.876, 4.34, 20.223], [1.989, 3.621, 16.505], [8.252, 2.559, 23.472], [4.472, 9.556, 22.079], [6.998, 9.553, 21.888], [6.962, 4.311, 23.842], [1.712, 7.807, 23.839], [4.588, 1.071, 18.564], [1.748, 6.055, 21.883], [7.085, 6.089, 19.794], [4.706, 7.752, 16.644], [4.472, 6.056, 22.079], [0.336, 0.812, 22.372], [5.833, 0.943, 20.261], [2.901, 0.483, 19.711], [2.352, 4.962, 17.895], [1.444, 9.582, 19.675], [1.665, 2.351, 19.773], [9.404, 7.807, 23.892], [7.949, 0.555, 18.961], [0.339, 7.808, 22.367], [5.59, 7.806, 22.372], [3.003, 6.056, 23.467], [3.002, 2.558, 23.47], [4.152, 7.806, 23.895], [1.616, 6.116, 19.584], [3.004, 9.555, 23.469], [6.996, 2.557, 21.889], [6.959, 0.807, 23.842], [4.471, 7.627, 18.626], [9.363, 10.411, 13.589], [5.64, 2.546, 15.369], [2.299, 10.129, 14.868], [8.008, 0.797, 16.784], [9.465, 8.009, 17.739], [9.63, 2.878, 14.606], [8.22, 6.058, 16.844], [5.905, 8.927, 14.534], [7.1, 5.499, 9.821], [4.285, 9.689, 15.868], [7.443, 0.433, 13.918], [5.742, 7.741, 20.294], [4.903, 5.236, 12.029], [3.674, 5.957, 19.612], [0.542, 7.822, 20.291], [2.916, 1.324, 13.501], [8.121, 8.999, 16.527], [6.69, 7.313, 15.832], [4.081, 3.639, 16.451], [7.067, 4.031, 12.258]]}, "structure_after_r2SCAN": {"cell_angstrom": [10.5, 10.5, 29.0], "elements": "O O O Si O Si Si Si O O O O O O Si O Si Si O O O O O O Si O Si O O Si Si Si O Si O O O Si Si O O O O O O O O Si O O O Si O Si O O O O O O Si O Si O Si O Si O Si O Si O O O O O O O Hf O O O O O O Hf Hf Hf O Hf O Hf O O Hf O O O O O O O O O O Hf O O Hf O O O O Hf O Hf Hf O O O O Hf O Hf O O Hf O O O Hf Hf O O Hf Hf Hf Hf O Hf Hf O O Hf In Tm O Tm In Tm O O O Tm O O O O O Tm O Tm O O", "tags": "10100011111111100111100011000101010111110011101110101110000000100111000011211211212212221111122212121121122211221111222221211221111121222221222111111111111111111111", "positions_angstrom": [[6.592, 7.462, 11.403], [4.009, 0.845, 5.699], [1.627, 1.308, 11.802], [4.506, 9.771, 5.814], [3.148, 3.468, 6.167], [2.521, 4.906, 6.763], [2.714, 5.172, 9.647], [9.233, 2.919, 9.146], [5.571, 10.265, 12.043], [9.258, 5.126, 11.222], [9.703, 1.911, 12.512], [2.025, 8.518, 12.093], [1.097, 5.24, 9.92], [0.59, 6.466, 12.305], [6.11, 10.464, 13.54], [4.399, 2.02, 8.059], [7.486, 9.611, 6.006], [4.215, 2.506, 9.643], [1.819, 2.562, 14.768], [3.977, 1.129, 10.475], [9.959, 8.8, 12.882], [7.993, 0.663, 5.864], [10.472, 0.589, 6.249], [8.596, 8.468, 5.591], [5.653, 6.746, 12.571], [8.326, 8.112, 9.512], [9.773, 7.464, 6.147], [3.448, 8.718, 5.103], [9.188, 4.302, 8.277], [4.831, 10.266, 10.641], [3.411, 1.947, 6.762], [7.839, 4.488, 10.843], [0.634, 7.739, 5.258], [0.454, 2.322, 11.552], [2.069, 1.305, 7.42], [4.31, 7.663, 12.641], [0.784, 3.849, 12.193], [0.498, 8.057, 11.937], [0.349, 5.194, 11.361], [5.441, 3.2, 10.457], [2.666, 6.396, 6.055], [0.243, 10.16, 8.644], [0.19, 8.192, 10.349], [3.044, 3.6, 10.023], [10.57, 2.579, 9.99], [9.349, 5.873, 6.074], [5.984, 10.078, 9.547], [3.315, 7.852, 11.389], [3.849, 9.018, 10.409], [8.902, 1.745, 8.143], [6.37, 6.461, 13.957], [9.834, 4.478, 6.788], [3.154, 6.515, 10.455], [5.457, 3.89, 11.953], [8.026, 3.048, 10.167], [1.863, 9.152, 6.943], [10.144, 7.732, 7.724], [6.03, 9.548, 5.233], [9.42, 3.087, 5.983], [0.948, 4.583, 6.937], [9.185, 1.55, 6.542], [3.348, 5.159, 8.12], [6.994, 7.159, 9.854], [7.209, 9.273, 7.568], [2.166, 7.961, 5.829], [4.676, 3.141, 13.125], [9.894, 8.648, 9.04], [4.943, 0.935, 14.175], [1.078, 0.036, 7.305], [4.611, 9.432, 7.412], [5.838, 8.989, 8.366], [5.655, 7.423, 8.755], [8.775, 3.095, 17.758], [0.899, 4.641, 19.882], [1.788, 4.716, 23.596], [5.999, 3.197, 17.959], [0.137, 4.566, 15.764], [4.227, 1.207, 23.646], [1.412, 0.877, 16.17], [8.476, 4.98, 19.338], [1.823, 2.97, 21.64], [8.154, 8.301, 19.115], [1.787, 1.216, 23.593], [7.04, 8.211, 23.597], [0.482, 1.238, 20.004], [5.664, 4.71, 22.123], [0.416, 4.713, 22.121], [8.333, 6.46, 23.221], [0.154, 6.663, 17.958], [7.442, 3.062, 19.319], [5.297, 9.927, 18.338], [4.542, 4.805, 18.21], [7.825, 2.995, 15.218], [4.23, 4.709, 23.647], [5.664, 1.209, 22.124], [9.477, 1.212, 23.649], [2.635, 8.506, 18.601], [1.825, 9.961, 21.639], [9.99, 1.177, 15.267], [9.48, 4.711, 23.647], [0.571, 10.083, 17.567], [5.935, 6.405, 17.915], [9.796, 2.964, 21.831], [5.922, 1.133, 16.518], [1.326, 2.652, 17.464], [8.331, 9.959, 23.222], [9.801, 9.964, 21.833], [4.548, 2.959, 21.834], [6.959, 9.957, 19.549], [3.646, 3.225, 19.045], [7.074, 6.462, 21.638], [9.799, 6.462, 21.828], [3.289, 0.97, 16.925], [9.48, 5.027, 17.45], [5.953, 4.743, 19.972], [2.072, 4.024, 16.226], [8.33, 2.961, 23.224], [4.549, 9.958, 21.831], [7.076, 9.956, 21.64], [7.039, 4.713, 23.594], [1.789, 8.21, 23.59], [4.666, 1.49, 18.352], [1.825, 6.458, 21.635], [7.179, 6.465, 19.546], [4.693, 8.037, 16.45], [4.55, 6.459, 21.831], [0.413, 1.215, 22.124], [5.906, 1.329, 20.019], [2.972, 0.895, 19.484], [2.416, 5.329, 17.655], [1.521, 9.992, 19.463], [1.746, 2.754, 19.526], [9.481, 8.209, 23.643], [8.033, 0.907, 18.771], [0.416, 8.21, 22.119], [5.668, 8.208, 22.124], [3.08, 6.458, 23.219], [3.079, 2.961, 23.222], [4.229, 8.208, 23.647], [1.698, 6.515, 19.353], [3.081, 9.958, 23.221], [7.073, 2.96, 21.641], [7.036, 1.21, 23.594], [4.52, 7.992, 18.421], [9.439, 10.583, 13.532], [5.725, 2.852, 15.204], [2.403, 10.428, 14.735], [8.128, 1.144, 16.616], [9.594, 8.407, 17.556], [9.69, 3.188, 14.371], [8.303, 6.315, 16.688], [6.02, 9.171, 14.46], [7.186, 5.552, 9.808], [4.394, 10.028, 15.779], [7.52, 0.68, 13.666], [5.818, 8.12, 20.05], [4.984, 5.416, 11.88], [3.74, 6.324, 19.378], [0.594, 8.227, 20.043], [3.013, 1.544, 13.327], [8.24, 9.325, 16.315], [6.736, 7.55, 15.746], [4.165, 4.036, 16.215], [7.07, 4.107, 12.223]]}, "notes_on_the_results": {"known_limit": "Where our DFT code holds a lanthanide's 4f shell in the core, it uses pslibrary's PAW files with an added f projector. That projector was set by agreement with VASP, so a repeat in VASP isn't wholly independent. "}, "run_times": ["melt and quench of 2 cells with the learned potential PET-MAD, 64 runs (164 atoms): 2,062 to 6,628 s each on 4 vCPUs (AMD EPYC, Intel Xeon).", "r²SCAN relaxation in our DFT code, 128 runs (164 atoms): 166 to 1,168 s each on 16 vCPUs (AMD EPYC, Intel Xeon).", "HSE06 single point in our DFT code, 4 runs (164 atoms): 522 to 1,091 s each on 16 vCPUs (AMD EPYC, Intel Xeon)."]}